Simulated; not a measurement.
{"formula": "Sr2Pt4BiSb3", "space_group": "P-4m2", "property": "relaxed structure and formation energy", "method": {"name": "r²SCAN", "program": "dft", "known_error": "On compounds other than oxides and halides in our tests, it missed measured formation enthalpies by 0.06 eV per atom and volumes by 1.6% on average. Its competing phases and elements may have used any of our builds. Put on one zero, their energies agreed within 0.13 meV per atom in nine of ten, but about one magnetic run in fifty ended in another state."}, "notes": ["A learned potential took the relaxation's first steps, and DFT finished it. No distortion of lower symmetry was looked for, except any that an order of spins or orbitals brings, so the crystal may be unstable against one.", "The values with spin–orbit coupling rest on a further run, with no atom moved. All the others leave it out. In our tests on four compounds of Pb, formation energies lay 0.12 eV per atom below measured enthalpies on average without the coupling, and 0.03 below with it.", "The hull is built from a list of measured and predicted phases of these elements, in the same method. Most of those were relaxed by a learned potential and then loosely by DFT, which in a few left the potential's cell as it was.", "In our tests the cohesive energies of 22 transition metals missed by 0.4 eV per atom on average, and a compound carries its elements' errors in proportion.", "Without spin–orbit coupling, which lowers free atoms of Tl, Pb, Bi and Po, the cohesive energy is too high.", "The states at the Fermi level are averaged over about 0.1 eV.", "A label such as Pt1 counts that element's sites, in the structure's order.", "Our list of phases has no other structure of this formula, so none was compared."], "structure": {"cell": {"a": 4.733, "c": 10.673}, "sites": [["Sr", "2g", 0, 0.5, 0.2364], ["Pt", "1a", 0, 0, 0], ["Pt", "1b", 0.5, 0.5, 0], ["Pt", "2g", 0, 0.5, 0.6331], ["Bi", "1c", 0.5, 0.5, 0.5], ["Sb", "1d", 0, 0, 0.5], ["Sb", "2g", 0, 0.5, 0.8775]], "relaxed_in": "r²SCAN", "before_relaxation": {"source": "a calculated one from the Alexandria database", "space_group": "P-4m2", "cell": {"a": 4.758, "c": 10.809}, "sites": [["Sr", "2g", 0, 0.5, 0.2344], ["Pt", "1a", 0, 0, 0], ["Pt", "1b", 0.5, 0.5, 0], ["Pt", "2g", 0, 0.5, 0.6349], ["Bi", "1c", 0.5, 0.5, 0.5], ["Sb", "1d", 0, 0, 0.5], ["Sb", "2g", 0, 0.5, 0.8772]]}}, "values": {"formation_energy_eV_per_atom": -0.795, "energy_above_hull_meV_per_atom": 12, "cohesive_energy_eV_per_atom": 4.42, "band_gap_eV": 0.0, "states_at_fermi_level_per_eV_per_atom": 0.39, "unenhanced_sommerfeld_coefficient_mJ_per_K2_per_mol_of_atoms": 0.93, "density_g_per_cm3": 10.62, "volume_Å3_per_atom": 23.91, "magnetic_order": "none", "formation_energy_with_spin_orbit_eV_per_atom": -0.746, "band_gap_with_spin_orbit_eV": 0.0, "states_at_fermi_level_with_spin_orbit_per_eV_per_atom": 0.39, "dimensions_of_bonding": 3, "is_polar": false, "nearest_neighbours_Å": {"Pt–Sb": 2.61, "Pt–Bi": 2.76, "Sr–Pt": 3.46}, "neighbours": {"Sr": "8 Pt (4 at 3.46 and 4 at 3.63 Å), 6 Sb (4 at 3.56 and 2 at 3.68 Å) and 2 Bi at 3.68 Å [1 more Sb at 3.83 Å]", "Pt1 and Pt2": "4 Sb at 2.70 Å, 4 Pt at 3.35 Å and 4 Sr at 3.46 Å", "Pt3": "3 Sb (1 at 2.61 and 2 at 2.76 Å), 2 Bi at 2.76 Å and 4 Sr at 3.63 Å", "Bi": "4 Pt at 2.76 Å, 4 Sb at 3.35 Å and 4 Sr at 3.68 Å [distorted cuboctahedron]", "Sb1": "4 Pt at 2.76 Å, 4 Bi at 3.35 Å and 4 Sr at 3.68 Å [distorted cuboctahedron]", "Sb2": "5 Pt (1 at 2.61 and 4 at 2.70 Å) and 4 Sr at 3.56 Å [1 more Sr at 3.83 Å]"}, "lowest_mixture_of_other_formulas": [{"formula": "SrPtSb", "space_group": "I4_1md", "share_of_atoms": 0.415, "formation_energy_eV_per_atom": -1.09, "structure_is_from": "Alexandria"}, {"formula": "SrPt4Sb6", "space_group": "C2/c", "share_of_atoms": 0.296, "formation_energy_eV_per_atom": -0.691, "structure_is_by_analogy": true}, {"formula": "PtBi2", "space_group": "Pnnm", "share_of_atoms": 0.15, "formation_energy_eV_per_atom": -0.278, "structure_is_from": "Alexandria"}, {"formula": "SrPt3", "space_group": "R-3m", "share_of_atoms": 0.139, "formation_energy_eV_per_atom": -0.782, "structure_is_from": "OQMD"}], "energy_above_that_mixture_meV_per_atom": 12}, "notes_on_the_results": {"notes": ["The formation energy is relative to fcc Sr (ferromagnetic in r²SCAN, unlike the real metal; the moments lower that metal by about 8 meV per Sr atom), fcc Pt, rhombohedral Bi and rhombohedral Sb.", "No lower state came from starting with parallel or opposed spins."]}, "run_times": {"relaxation_and_ground_state": ["The learned potential PET-MAD, first guess at the structure, which DFT may not use (10 atoms): 16 s on 4 vCPUs (AMD EPYC).", "r²SCAN single point, 8 runs: from 13 s (10 atoms, 128 k-points, light settings) to 47 s (20 atoms, 64 k-points, spin-polarised, light settings) on 4 vCPUs (AMD EPYC), summing to 3.3 min.", "r²SCAN single point, 2 runs (20 atoms, 64 k-points, spin-polarised, light settings): 22 to 77 s each on 16 vCPUs.", "r²SCAN relaxation, 2 runs (10 atoms): 13 s (192 k-points, 5 steps) and 16 s (384 k-points, 4 steps) on 16 vCPUs (AMD EPYC).", "r²SCAN single point with band energies (10 atoms, 196 k-points, bands at 111 k-points): 16 s on 16 vCPUs (AMD EPYC).", "r²SCAN single point with density of states (10 atoms, 72 k-points, 576-point k-mesh for the density of states): 28 s on 4 vCPUs (AMD EPYC).", "r²SCAN+SOC single point with density of states (10 atoms, 72 k-points, 576-point k-mesh for the density of states): 30 s on 16 vCPUs (AMD EPYC).", "Together these used 62 vCPU-minutes."]}}